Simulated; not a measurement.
{"formula": "InSbO4", "space_group": "Cmmm", "property": "orbital make-up of the electronic states", "method": {"name": "r²SCAN, with Löwdin's projections of the states", "program": "our DFT code", "known_error": "In our tests on 61 crystals, our DFT code and VASP agreed within 0.05 eV on a centre and 1 point on a share nine times in ten, but another choice of orbitals often changes a share by 10 to 60% of itself, and typically moves a centre by 0.1 eV, or by 0.3 for an early metal's d and 0.7 for a metal's p."}, "notes": ["Our DFT code projects the states on free atoms' orbitals, made orthogonal by Löwdin's method, and our own script averages over energy, so counts and shares are approximate.", "A shell's centre is the mean energy of the middle 80% of its filled states, over all its element's atoms, and its marks are the means around their 10% and 90% points. Its count includes its share of the bonds, so a formally empty shell has one too.", "What a shell has below the lowest energy that is counted, as in the 2s bands of N, O and F, is left out, so its count can be short.", "Energies are from the valence-band top, and states are counted down to −12 eV, or −17 for In 5s and Sb 5s. A shell may have gaps between its marks, so its centre is a mean and needn't be a level. Weight in a distant band can pull a mark far out, and the centre too.", "The shares of the highest filled and the lowest empty state are means over any states that are degenerate with them. Those within 0.3 eV can differ, since a flatter band nearby can outweigh that state.", "The rest of the states lies in shells that aren't named, such as most elements' outer s, or in no orbital, as between the atoms.", "These states are calculated without spin–orbit coupling, which would split In 5p and Sb 5p.", "The remaining notes are on the crystal's structure and ground state.", "The gap of an oxide of Zn, Cd, In or tetravalent Sn in r²SCAN is often half the real one."], "values": {"filled_shells": {"In 5s": {"electrons_per_atom": 0.5, "centre_eV": -5.09, "lower_mark_eV": -7.2, "upper_mark_eV": -3.0}, "In 5p": {"electrons_per_atom": 0.7, "centre_eV": -3.41, "lower_mark_eV": -5.9, "upper_mark_eV": -1.7}, "Sb 5s": {"electrons_per_atom": 0.7, "centre_eV": -8.13, "lower_mark_eV": -9.8, "upper_mark_eV": -6.5}, "Sb 5p": {"electrons_per_atom": 1.1, "centre_eV": -4.63, "lower_mark_eV": -5.8, "upper_mark_eV": -2.9}, "O 2p": {"electrons_per_atom": 5.0, "centre_eV": -2.42, "lower_mark_eV": -5.7, "upper_mark_eV": -0.7}}, "shares_within_0.3_eV_of_the_valence_band_top_percent": {"O 2p": 98, "the rest": 1}, "shares_within_0.3_eV_of_the_conduction_band_bottom_percent": {"Sb 5s": 34, "In 5s": 25, "O 2p": 13, "In 5p": 1, "the rest": 27}, "shares_of_the_highest_filled_state_percent": {"O 2p": 100}, "shares_of_the_lowest_empty_state_percent": {"Sb 5s": 36, "In 5s": 28, "O 2p": 8, "the rest": 29}}, "structure": {"cell": {"a": 6.657, "b": 6.964, "c": 3.187}, "sites": [["In", "2a", 0, 0, 0], ["Sb", "2c", 0.5, 0, 0.5], ["O", "4h", 0.2083, 0, 0.5], ["O", "4i", 0, 0.3173, 0]], "relaxed_in": "r²SCAN", "starting_structure": "a calculated one from the Open Quantum Materials Database"}, "ground_state": {"method": "r²SCAN", "program": "our DFT code", "energy_above_hull_meV_per_atom": 24, "magnetic_order": "none"}, "notes_on_the_results": {"notes": ["The remaining notes are on the crystal's structure and ground state.", "The crystal lies 24 meV per atom above another structure of this formula, one from Alexandria in space group P2_1/c."]}, "run_times": {"this_property": ["Our DFT code, r²SCAN single point with density of states (6 atoms, 200 k-points, 2,448-point k-mesh for the density of states): 10 s on 4 vCPUs (AMD EPYC)."]}}